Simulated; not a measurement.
{"formula": "TiRu", "space_group": "Pm-3m", "property": "relaxed structure and ground state", "method": {"name": "rVV10", "program": "VASP 6.6.1", "in_general": "The crystal is relaxed with density functional theory in VASP, a plane-wave PAW code, using rVV10, a nonlocal van der Waals functional, with spin. DFT starts from a learned potential's guess (PET-MAD or PET-OMat) where that lies near the starting structure, and from the starting structure too where the guess goes far. A few collinear magnetic orders are tried wherever a moment survives, and the relaxation keeps the starting symmetry unless such an order lowers it. All this is at 0 K, for perfectly ordered crystals, without zero-point energy, spin–orbit coupling or a Hubbard U. VASP gives the energies, forces and stresses, and our own optimiser moves the atoms and the cell, with the stress corrected for the finite cutoff."}, "values": {"volume_Å3_per_atom": 14.88, "density_g_per_cm3": 8.31, "formation_energy_eV_per_atom": -0.752, "band_gap_eV": 0.0, "magnetic_order": "none"}, "structure": {"cell": {"a": 3.099}, "sites": [["Ti", "1a", 0, 0, 0], ["Ru", "1b", 0.5, 0.5, 0.5]], "relaxed_in": "rVV10", "starting_structure": "a measured one from the Crystallography Open Database", "before_relaxation": {"space_group": "Pm-3m", "cell": {"a": 3.07}, "sites": [["Ti", "1a", 0, 0, 0], ["Ru", "1b", 0.5, 0.5, 0.5]]}}, "measured": ["Measured at an unlisted temperature: a = 3.070 Å (Russian Metallurgy, page 155, 1973; COD 1537946). The relaxed volume is 2.9% larger."], "notes_on_the_results": {"notes": ["Relaxed TiRu: space group Pm-3m, 2 atoms in the primitive cell, 14.88 Å³ per atom, 8.31 g/cm³", "Neighbours: Ti has 8 Ru at 2.68 Å and 6 Ti at 3.10 Å. Ru has 8 Ti at 2.68 Å and 6 Ru at 3.10 Å.", "Formation energy: −0.752 eV per atom, from hcp Ti (space group P6_3/mmc) and hcp Ru (space group P6_3/mmc).", "Magnetism: no moments. No lower state came from starting with parallel spins.", "Band gap (rVV10): none, so it is a metal. Its electrons could fill whole bands, but these overlap the next by at least 1.53 eV. The density of states at the Fermi level, averaged over about 0.1 eV, is 0.26 per eV per atom."]}, "run_times": {"this_calculation": ["VASP, rVV10 single point, 3 runs (2 atoms, light settings): from 11 s (1,372 k-points) to 22 s (1,372 k-points, spin-polarised) on 16 vCPUs, summing to 46 s.", "The learned potential PET-OMat, finite-difference Hessian to precondition DFT's relaxation, 2 runs (2 atoms): 14 s each on 4 vCPUs (AMD EPYC).", "VASP, rVV10 relaxation, 2 runs (2 atoms): 22 s (1,458 k-points, 2 steps) and 54 s (3,456 k-points, 3 steps) on 16 vCPUs (AMD EPYC).", "VASP, rVV10 single point with band energies (2 atoms, 1,458 k-points, bands at 140 k-points): 19 s on 16 vCPUs (AMD EPYC).", "Together these used 39 vCPU-minutes."]}}